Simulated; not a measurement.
{"formula": "BaAs", "space_group": "Immm", "property": "orbital make-up of the electronic states", "method": {"name": "r²SCAN+rVV10, with Löwdin's projections of the states", "program": "our DFT code", "known_error": "In our tests on 61 crystals, our DFT code and VASP agreed within 0.05 eV on a centre and 1 point on a share nine times in ten, but another choice of orbitals often changes a share by 10 to 60% of itself, and typically moves a centre by 0.1 eV, or by 0.3 for an early metal's d and 0.7 for a metal's p."}, "notes": ["Our DFT code projects the states on free atoms' orbitals, made orthogonal by Löwdin's method, and our own script averages over energy, so counts and shares are approximate.", "A shell's centre is the mean energy of the middle 80% of its filled states, over all its element's atoms, and its marks are the means around their 10% and 90% points. Its count includes its share of the bonds, so a formally empty shell has one too.", "Energies are from the valence-band top, and states are counted down to −17 eV. A shell may have gaps between its marks, so its centre is a mean and needn't be a level. Weight in a distant band can pull a mark far out, and the centre too.", "The shares of the highest filled and the lowest empty state are means over any states that are degenerate with them. Those within 0.3 eV can differ, since a flatter band nearby can outweigh that state.", "The rest of the states lies in shells that aren't named, such as most elements' outer s, or in no orbital, as between the atoms. Most metals' empty p shells aren't projected on, so their neighbours' counts and shares take in part of that weight.", "The empty d shell of Ba is projected on for the shares, and not for the counts.", "The d shell of Ba is wide enough to take in part of the neighbours' states, so its weight in the filled states can be too high.", "These states are calculated without spin–orbit coupling, which would split Ba 5p."], "caution": "The crystal's structure or ground state is in some doubt; see the notes after the results.", "values": {"filled_shells": {"Ba 5p": {"electrons_per_atom": 6.0, "centre_eV": -13.76, "lower_mark_eV": -14.2, "upper_mark_eV": -13.1}, "As 4s": {"electrons_per_atom": 1.8, "centre_eV": -10.05, "lower_mark_eV": -12.6, "upper_mark_eV": -8.4}, "As 4p": {"electrons_per_atom": 4.5, "centre_eV": -2.07, "lower_mark_eV": -4.9, "upper_mark_eV": -0.7}}, "shares_within_0.3_eV_of_the_valence_band_top_percent": {"As 4p": 84, "Ba 5d": 12, "the rest": 4}, "shares_within_0.3_eV_of_the_conduction_band_bottom_percent": {"Ba 5d": 50, "As 4p": 30, "As 4s": 8, "the rest": 13}, "shares_of_the_highest_filled_state_percent": {"As 4p": 92, "Ba 5d": 5, "the rest": 3}, "shares_of_the_lowest_empty_state_percent": {"Ba 5d": 38, "As 4p": 27, "As 4s": 13, "the rest": 21}}, "structure": {"cell": {"a": 4.859, "b": 7.247, "c": 8.543}, "sites": [["Ba", "4i", 0, 0, 0.2706], ["As", "4g", 0, 0.3293, 0]], "relaxed_in": "r²SCAN+rVV10", "starting_structure": "a calculated one from the Open Quantum Materials Database"}, "ground_state": {"method": "r²SCAN+rVV10", "program": "our DFT code", "energy_above_hull_meV_per_atom": 48, "magnetic_order": "none"}, "notes_on_the_results": {"notes": ["The highest energy at which Ba 5p holds most of the states is −13.43 eV, and the next band begins 1.65 eV above that.", "The remaining notes are on the crystal's structure and ground state.", "Another structure of this formula, one built by analogy with a form of SrAs, in space group P-62m, lies 47 meV per atom below the crystal.", "In r²SCAN+rVV10, a gap as narrow as this crystal's is often half the real one, or less."]}, "run_times": {"this_property": ["Our DFT code, r²SCAN+rVV10 single point with density of states, 2 runs (4 atoms, 7×7×7 k-mesh, 13×13×13 k-mesh for the density of states): 15 to 16 s each on 16 vCPUs (AMD EPYC).", "Of these, the runs added for the analysis of the shells (methods run: r²SCAN+rVV10) used 4.3 vCPU-minutes.", "Of these, the runs added for the analysis of the band edges (methods run: r²SCAN+rVV10) used 4.0 vCPU-minutes.", "A calculation may also rest on runs that weren't added for it."]}}